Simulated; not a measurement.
{"formula": "BaPdBi3", "space_group": "Pmn2_1", "property": "plasma frequency and Fermi velocity", "method": {"name": "r²SCAN+rVV10", "program": "The DFT code and BoltzTraP2 26.3.1", "known_error": "In our tests on 28 metals, its plasma frequencies missed the measured ones by 13% in the median and were mostly too high, most of all in the magnets Fe and FeSn, at 1.7 and 2.6 times the measured."}, "notes": ["BoltzTraP2 interpolated the bands from 2090 irreducible k-points. The sums over the Fermi surface are at 300 K, without spin–orbit coupling. The plasma frequency is Drude's, unscreened. All electrons are taken to have one mean free path λ, which isn't calculated. Correlations that make electrons heavier are left out."], "values": {"plasma_frequency_eV": 3.53, "rms_fermi_velocity_1e5_m_per_s": 5.22, "resistivity_times_mean_free_path_1e-16_ohm_m2": 23.6, "lowest_plasma_frequency_eV": 3.33, "highest_plasma_frequency_eV": 3.8, "resistivity_times_mean_free_path_along_best_axis_1e-16_ohm_m2": 22.0, "resistivity_times_mean_free_path_along_worst_axis_1e-16_ohm_m2": 26.0}, "structure": {"cell": {"a": 7.095, "b": 6.495, "c": 6.658}, "sites": [["Ba", "2a", 0, 0.1582, 0], ["Pd", "2a", 0, 0.6108, 0.2592], ["Bi", "2a", 0, 0.9006, 0.5523], ["Bi", "4b", 0.2387, 0.3273, 0.4572]], "relaxed_in": "r²SCAN+rVV10", "starting_structure": "a calculated one from the Alexandria database"}, "ground_state": {"method": "r²SCAN+rVV10", "program": "dft", "energy_above_hull_meV_per_atom": 64, "magnetic_order": "none"}, "notes_on_the_results": {"notes": ["The plasma frequency is 3.80 eV along c, 3.44 along b and 3.33 along a, with a root mean square of 3.53. On their own k-mesh, these sums have 0.54 states per eV and atom at the Fermi level.", "The resistivity times λ is 22.0 × 10⁻¹⁶ Ω m² along c, 23.0 along a and 26.0 along b, with a harmonic mean of 23.6."]}, "run_times": {"this_property": ["r²SCAN+rVV10 single point with band energies, 10 runs (10 atoms, 150 k-points): from 16 s (bands at 54 k-points) to 72 s (bands at 320 k-points) on 16 vCPUs (AMD EPYC), summing to 7.1 min.", "BoltzTraP2, band interpolation and Boltzmann transport, 5 runs (10 atoms, 6 bands): from 3 s (54 irreducible k-points) to 21 s (2,090 irreducible k-points) on 4 vCPUs, summing to 42 s.", "Together these used 1.9 vCPU-hours."]}}